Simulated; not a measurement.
{"formula": "KBPO4F", "space_group": "Cc", "property": "piezoelectric response", "method": {"name": "r²SCAN, from the Berry phases and stresses of strained cells, the Born charges and the vibrations at Γ, at 0 K", "program": "our DFT code", "known_error": "In our tests of r²SCAN on three crystals like wurtzite, d₃₃ was 2 to 20% from the measured one, and a soft crystal's coefficients, or those whose electrons' and atoms' parts largely cancel, can be much further off."}, "notes": ["The coefficients are the independent ones of one domain, in Voigt's notation, with x along a and y in the plane of a and b. e is for a held strain, and d for a free crystal. Both change sign in the inverted crystal.", "The remaining notes are on the crystal's structure and ground state.", "The gap in r²SCAN is typically 20 to 30% too narrow, by our tests."], "values": {"largest_longitudinal_e_C_per_m2": 0.16, "largest_longitudinal_d_pC_per_N": 3.0, "largest_shear_d_pC_per_N": 3.9, "size_of_hydrostatic_d_pC_per_N": 3.3, "largest_longitudinal_g_mV_m_per_N": 74.5, "largest_thickness_coupling_k2_percent": 1.3, "largest_shear_thickness_coupling_k2_percent": 0.8, "largest_clamped_film_e31f_C_per_m2": 0.19, "largest_harvesting_figure_GPa": 0.77, "e_C_per_m2": {"e11": 0.04, "e12": 0.09, "e13": 0.01, "e15": 0.08, "e24": 0.03, "e26": 0.14, "e31": -0.1, "e32": -0.02, "e33": -0.16, "e35": -0.04}, "d_pC_per_N": {"d11": 0.1, "d12": 0.7, "d13": -0.1, "d15": 3.8, "d24": 1.5, "d26": 3.0, "d31": -0.6, "d32": 0.4, "d33": -3.0, "d35": -1.4}, "elastic_constants_GPa": {"C11": 86.6, "C12": 33.0, "C13": 17.3, "C22": 129, "C23": 16.2, "C33": 51.6, "C44": 21.6, "C55": 21.4, "C66": 45.1, "C15": 1.8, "C25": -0.3, "C35": 1.2, "C46": -0.3}}, "structure": {"cell": {"a": 4.303, "b": 7.906, "c": 12.104, "beta": 90.33}, "sites": [["K", "4a", 0, 0.1511, 0], ["B", "4a", 0.096, 0.1602, 0.6992], ["P", "4a", 0.089, 0.4832, 0.7798], ["O", "4a", 0.2401, 0.3203, 0.7312], ["O", "4a", 0.3383, 0.0315, 0.6915], ["O", "4a", 0.3538, 0.3824, 0.2774], ["O", "4a", 0.4724, 0.0308, 0.3946], ["F", "4a", 0.4706, 0.3261, 0.0907]], "relaxed_in": "r²SCAN", "starting_structure": "a calculated one from the Materials Cloud three-dimensional crystals database, as copied in the data set Massive Atomic Diversity"}, "ground_state": {"method": "r²SCAN", "program": "our DFT code", "energy_above_hull_meV_per_atom": 0, "magnetic_order": "none"}, "notes_on_the_results": {"notes": ["The longitudinal e is largest in size along (x, y, z) = (0.09, 0.00, 1.00), at −0.16 C/m². Of that, +0.13 comes from the electrons with the atoms held, and −0.29 from the atoms' shifts.", "A plate's most nearly longitudinal thickness vibration has a coupling k² of up to 1.3%, with the plate's normal along (x, y, z) = (0.07, 0.00, 1.00). Along it, the static permittivity with the cell held is 4.5, and the stiffness against stretching is 52 GPa. A shear thickness vibration's k² is up to 0.8%, with the normal along b. Its motion is along (x, y, z) = (1.00, 0.00, −0.01), with an e of 0.13 C/m² in size and a stiffness at zero field of 45.1 GPa. The static permittivity along that normal is 5.5.", "In a film that its substrate holds in the plane, the transverse coefficient e₃₁,f, which is the charge on its faces for a stretch in the plane, is up to 0.19 C/m² in size, with the film's normal along (x, y, z) = (−0.69, 0.00, 0.73). With that normal, e₃₁,f is −0.19 C/m² for a stretch along (x, y, z) = (0.73, 0.00, 0.69), against −0.07 for one across that. Of the −0.19, +0.09 comes from the electrons with the atoms held, and −0.28 from the atoms' shifts, to which the vibration at 986 cm⁻¹ (48% B and 37% O, by kinetic energy) gives −0.19. The harvesting figure e₃₁,f²/ε is up to 0.77 GPa, with the normal along (x, y, z) = (−0.67, 0.00, 0.74), where the film's relative permittivity is 5.0.", "In size, the largest longitudinal d is 3.0 pC/N, along (x, y, z) = (0.10, 0.00, 0.99). The largest voltage coefficient g of a plate with electrodes on its faces, which is d over the free crystal's permittivity, both along its normal, is 74.5 mV m/N, along (x, y, z) = (0.10, 0.00, 1.00). The largest shear coefficient of any cut is 3.9 pC/N in size, with the field along (x, y, z) = (0.98, 0.19, −0.08), and the shear in a plane that contains the field. The hydrostatic coefficient, which is the polarisation that an equal pressure on all sides gives, is 3.3 pC/N in size.", "The remaining notes are on the crystal's structure and ground state.", "An estimate puts this formula's other structure higher. It rests on a stored DFT result in VASP's r²SCAN, shifted by a fit to the scale of our DFT code's r²SCAN. Only the shift depends on a structure that a learned potential relaxed."]}, "run_times": {"this_property": ["Our DFT code, r²SCAN DFPT Γ-point phonons, permittivity and Born charges with their ground state (16 atoms, 48 k-points, further k-points of its own for the field's response): 31 s on 16 vCPUs (AMD EPYC).", "Our DFT code, r²SCAN single point with Berry-phase polarisation, 9 runs (16 atoms, 72 k-points): 14 to 19 s each on 4 vCPUs (AMD EPYC), summing to 2.5 min.", "Together these used 18 vCPU-minutes."]}}